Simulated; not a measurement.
{"formula": "C14H16N2S4", "space_group": "C2/c", "property": "band gap under pressure", "method": {"name": "r²SCAN+rVV10, from cells of slightly less and more volume with the shape and atoms relaxed, at 0 K", "program": "dft", "known_error": "In our tests of r²SCAN on nine mostly stiff crystals without moments, the gap's dE/d ln V was on average 1.0 eV from the measured one and its dE/dP 7 meV per GPa, though a soft crystal's error per GPa can be many times that."}, "notes": ["Its molecules, chains or layers are only weakly bound to one another, so the modulus, and any slope per GPa, is rough.", "The remaining notes are on the crystal's structure and ground state.", "In a crystal of molecules, the gap in r²SCAN+rVV10 was typically 35 to 45% narrower than by G₀W₀ in our tests."], "values": {"gap_slope_with_pressure_meV_per_GPa": -165, "gap_slope_with_log_volume_eV": 1.97, "least_direct_gap_slope_with_log_volume_eV": 2.02, "hydrostatic_bulk_modulus_GPa": 12.0}, "structure": {"cell": {"a": 23.525, "b": 7.171, "c": 8.716, "beta": 94.15}, "sites": [["C", "4e", 0, 0.0552, 0.25], ["C", "4e", 0, 0.6675, 0.25], ["C", "8f", 0.0384, 0.2354, 0.8486], ["C", "8f", 0.039, 0.041, 0.8487], ["C", "8f", 0.0809, 0.0622, 0.4549], ["C", "8f", 0.1326, 0.4912, 0.6412], ["C", "8f", 0.1551, 0.2432, 0.2713], ["C", "8f", 0.1865, 0.4535, 0.064], ["H", "4e", 0, 0.2063, 0.25], ["H", "4e", 0, 0.5164, 0.25], ["H", "8f", 0.0684, 0.3106, 0.9263], ["H", "8f", 0.0693, 0.2082, 0.4651], ["H", "8f", 0.0843, -0.0009, 0.5691], ["H", "8f", 0.0986, 0.4542, 0.5548], ["H", "8f", 0.1404, 0.3681, 0.7147], ["H", "8f", 0.177, 0.3841, 0.9537], ["H", "8f", 0.2148, 0.4291, 0.5466], ["N", "8f", 0.114, 0.6453, 0.7355], ["S", "8f", 0.1538, 0.0537, 0.396], ["S", "8f", 0.222, 0.2859, 0.1953]], "relaxed_in": "r²SCAN+rVV10", "starting_structure": "a measured one from the Crystallography Open Database"}, "ground_state": {"method": "r²SCAN+rVV10", "program": "dft", "energy_above_hull_meV_per_atom": 184, "band_gap_eV": 3.47, "magnetic_order": "none"}, "notes_on_the_results": {"notes": ["With 2% less and more volume (steps of 0.02 in ln V), and the shape and atoms relaxed, the pressure changes by +0.26 and −0.22 GPa, which is a bulk modulus of 12.0 GPa. Each 1% of volume changes a by 0.29%, b by 0.38% and c by 0.32%, and the angles too.", "The r²SCAN+rVV10 gap changes by −40 meV when squeezed and by +39 meV when stretched, so dE/d ln V is 1.97 eV and dE/dP is −164.7 meV per GPa.", "The least direct gap changes by −41 meV when squeezed and by +40 meV when stretched, so its dE/d ln V is 2.02 eV and its dE/dP is −168.8 meV per GPa.", "The remaining notes are on the crystal's structure and ground state.", "Its volume ends 8% smaller than in the measured structure from which it began. The calculation leaves out thermal and zero-point expansion."]}, "run_times": {"this_property": ["r²SCAN+rVV10 relaxation in a fixed cell, 9 runs (72 atoms, 64 k-points): from 32 s (1 step) to 6.3 min (10 steps) on 16 vCPUs (Intel Xeon), summing to 16 min.", "r²SCAN+rVV10 single point with band energies, 3 runs (72 atoms, 15 k-points): from 15 s (bands at 24 k-points) to 33 s (bands at 29 k-points) on 16 vCPUs (Intel Xeon), summing to 66 s.", "Together these used 4.5 vCPU-hours."]}}